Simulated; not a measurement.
{"material": "amorphous SiO₂/largely crystalline HfO₂ with an oxide layer of 75% Th and 25% Sr", "family": "dipole layers between amorphous silica and largely crystalline hafnia", "design": {"dopant": "Sr", "codopant": "Th", "share": 75}, "added_cations_1e14_per_cm2": {"Sr": 1.81, "Th": 5.44}, "method": "Learned potentials made this structure. NEP89 quenched the two films, and PET-MAD relaxed them, and then, with every mass set to 25 u, melted the middle of the stack at 5000 K, held it at 3200 K for 4.5 ps, cooled it to 1400 K in 9 ps and then to 100 K, and relaxed it. r²SCAN at 500 eV (PAW, Γ point, dipole correction) then relaxed it for up to 12 steps, towards 0.12 eV/Å. Atoms tagged 0 stayed where the potentials put them, and those tagged 2 moved as one body. The undoped stacks' and crystalline oxides' values were calculated beforehand in the DFT code, with the same PAW files. A threshold shift is the vacuum step of a blank, which is the same stack with a layer of HfO₂, less this stack's.", "check_against_measurements": "This method missed its check: for six elements, differences between mean shifts were 0.32 V off, where 0.25 was allowed and predicting no change gives 0.44. That supports a large change's direction, and not its size. The other quantities are unchecked. Measured with Sr alone, in other stacks: the most negative of five caps of unknown dose (Kirsch et al., Applied Physics Letters, 2008), whose shifts were 0.25 to 0.6 V in size (Sivasubramani et al., VLSI Symposium 2007). No measured shift was compared for Th.", "limits": "There is no silicon channel, gate metal or fixed charge, and the layer was put at the interface by hand. The potentials have no explicit long-range electrostatics. PET-MAD's energies favour large dipoles more than r²SCAN's do, so it probably exaggerates differences between layers. The slab's free faces can set its gap. The melt's height is fixed by an assumed volume for each oxide, which the added thickness mostly repeats.", "note": "This is one small glass. Its step scatters from glass to glass by 0.6 to 1.2 V, depending on the layer, so only the mean of many is a prediction. A state's shares are as the DFT code divides it among the atoms, and another division would give other shares.", "zero_of_the_shifts": "The blank only adds HfO₂ to HfO₂, which should shift nothing, yet its vacuum step lies 0.26 ± 0.05 V from that of the stack with no layer, for an unknown cause. So the zero of these shifts is unsure by about that much, and those from the blank were mostly more negative than the measured ones.", "threshold_shift_of_all_cells_V": {"mean": -0.555, "standard_error": 0.072, "cells": 128, "mean_from_the_stack_with_no_layer": -0.291}, "r2SCAN": {"vacuum_step_hafnia_less_silica_eV": -0.72, "slab_gap_eV": 3.959, "highest_filled_state_shares": {"O": 0.95, "Si": 0.0, "Hf": 0.05, "Sr": 0.0, "Th": 0.0}, "lowest_empty_state_shares": {"O": 0.47, "Si": 0.0, "Hf": 0.51, "Sr": 0.0, "Th": 0.02}, "threshold_shift_V": -0.955, "largest_force_left_eV_per_angstrom": 0.088, "dopants": {"Sr": {"effective_coordination_number": 4.21, "oxygen_bond_angstrom": 2.549, "share_of_its_oxygens_on_Si": 0.67, "share_of_its_oxygens_on_Hf": 0.33}, "Th": {"effective_coordination_number": 6.37, "oxygen_bond_angstrom": 2.377, "share_of_its_oxygens_on_Si": 0.39, "share_of_its_oxygens_on_Hf": 0.61}}, "Si_O_Si_bridges": 41, "oxygens_on_one_Si": 14, "O_O_bonds": 0}, "structure_from_the_learned_potentials": {"cell_angstrom": [10.5, 10.5, 30.0], "elements": "O O O Si O O O Si Si Si O O O O Si O O O O O O O O O O Si Si O O O Si Si O Si O O Si O O O Si Si Si O Si O O Si O O O O O O O O Si O Si O O Si Si O Si O Si Si O Si O O O Hf O O Hf O O Hf O O O Hf O O Hf Hf Hf O O Hf Hf O O O Hf Hf O O O O O O O Hf O Hf Hf Hf O O O O O O O Hf O O Hf O O Hf O Hf O O O Hf Hf O Hf O O O O O O O O Hf Hf O Sr Sr O O O O O O O O Th O Th Th Th O O O O O Th Th", "tags": "1001110110101101100000101001101011100010000010100111001000101100001101112212211111121222211122112122221221111212122211112211211111112121122221211111111111111111111111", "positions_angstrom": [[6.727, 9.824, 12.4], [8.244, 7.063, 5.298], [1.873, 1.411, 7.117], [2.033, 4.496, 10.68], [9.181, 6.505, 16.295], [2.215, 6.059, 10.264], [1.326, 9.439, 7.386], [7.095, 6.542, 10.873], [10.251, 2.882, 9.672], [7.905, 9.722, 8.593], [6.838, 7.013, 13.97], [9.821, 8.393, 6.576], [7.383, 2.978, 12.645], [1.447, 4.238, 12.136], [4.308, 3.884, 6.506], [4.485, 9.817, 11.087], [5.83, 3.124, 10.334], [9.495, 9.501, 8.923], [7.973, 9.884, 5.383], [5.726, 4.216, 5.783], [7.394, 2.097, 5.65], [3.8, 10.243, 7.611], [9.11, 9.276, 16.443], [7.485, 3.846, 7.7], [7.512, 6.068, 9.39], [7.238, 3.66, 6.087], [0.405, 1.994, 6.866], [1.201, 3.59, 9.641], [6.519, 5.276, 11.647], [1.698, 5.361, 7.853], [5.74, 7.625, 14.985], [2.68, 9.256, 8.234], [3.537, 3.902, 10.66], [2.864, 10.056, 11.281], [10.001, 2.014, 10.998], [7.784, 0.582, 7.712], [1.443, 4.853, 6.322], [3.001, 4.612, 5.812], [4.998, 3.67, 12.989], [8.394, 4.509, 5.308], [8.338, 4.94, 8.557], [3.43, 1.327, 7.507], [1.965, 6.646, 8.792], [0.536, 7.417, 8.849], [5.997, 9.306, 11.035], [4.382, 4.26, 8.11], [9.176, 4.132, 9.691], [0.031, 8.687, 7.979], [7.431, 8.528, 7.555], [2.3, 9.692, 9.763], [2.069, 9.199, 12.387], [4.841, 1.02, 13.492], [0.649, 3.451, 6.23], [0.347, 5.81, 5.519], [6.993, 9.886, 9.887], [4.195, 2.248, 6.419], [9.213, 5.822, 5.834], [9.158, 5.789, 7.461], [6.16, 3.716, 11.852], [9.852, 1.128, 5.986], [4.918, 4.122, 18.457], [8.358, 6.849, 13.406], [8.248, 0.815, 6.159], [3.086, 7.684, 8.174], [8.273, 8.459, 6.139], [10.147, 2.132, 8.262], [9.712, 7.93, 15.733], [4.448, 3.298, 9.464], [3.798, 1.894, 8.979], [5.905, 10.36, 13.716], [2.537, 1.107, 11.662], [5.974, 7.704, 10.813], [9.176, 0.916, 22.426], [5.252, 9.753, 23.127], [10.141, 7.48, 18.966], [3.978, 2.61, 24.325], [5.451, 6.074, 22.814], [6.695, 4.798, 16.197], [9.546, 7.802, 21.975], [3.154, 1.471, 16.563], [10.278, 4.281, 18.385], [8.096, 9.366, 18.962], [9.924, 10.06, 20.443], [2.872, 7.636, 24.071], [4.727, 6.03, 20.508], [1.084, 4.286, 22.632], [5.345, 2.54, 22.784], [7.806, 0.874, 23.962], [0.414, 6.283, 22.614], [6.82, 1.988, 17.069], [1.653, 2.84, 16.816], [7.821, 0.164, 20.509], [2.632, 4.289, 23.934], [3.433, 9.591, 24.52], [8.957, 3.676, 22.201], [7.281, 6.59, 21.775], [0.013, 2.485, 22.891], [3.939, 10.254, 18.856], [6.051, 8.022, 23.616], [6.9, 5.861, 24.312], [3.838, 4.194, 22.289], [6.366, 4.259, 22.407], [4.735, 0.191, 16.96], [8.766, 9.395, 23.925], [1.177, 8.231, 23.162], [8.546, 4.745, 16.906], [2.418, 10.017, 17.417], [3.323, 7.597, 20.32], [3.926, 4.212, 20.247], [8.027, 7.495, 23.486], [5.095, 2.65, 20.63], [9.174, 2.544, 24.444], [6.008, 0.494, 19.261], [1.501, 2.619, 24.496], [1.602, 6.045, 24.375], [1.156, 0.628, 22.956], [2.484, 9.407, 20.026], [8.258, 7.536, 20.22], [7.803, 2.165, 20.204], [7.726, 4.096, 18.678], [10.263, 9.724, 22.363], [3.905, 7.664, 22.413], [10.416, 1.17, 17.66], [6.291, 2.621, 18.918], [6.189, 10.431, 24.702], [9.088, 3.782, 20.199], [7.221, 9.054, 21.441], [9.834, 1.271, 13.879], [3.006, 1.669, 18.751], [0.872, 5.904, 19.247], [0.166, 1.898, 15.604], [8.32, 7.172, 11.779], [7.938, 4.187, 23.81], [8.928, 5.38, 13.601], [6.469, 0.812, 22.398], [1.719, 6.549, 21.004], [0.103, 2.482, 20.523], [6.699, 2.626, 24.292], [9.33, 5.92, 23.822], [3.855, 0.814, 22.448], [4.057, 5.902, 24.333], [1.151, 2.568, 18.751], [2.731, 1.01, 24.095], [6.462, 8.028, 16.389], [10.178, 10.169, 12.135], [2.662, 8.815, 14.848], [2.664, 6.679, 18.61], [2.066, 4.17, 19.602], [6.945, 0.438, 14.819], [0.995, 3.236, 14.346], [9.34, 7.984, 14.095], [7.221, 6.655, 18.792], [4.454, 6.821, 15.495], [9.808, 5.626, 20.68], [7.004, 10.142, 17.09], [2.025, 0.87, 15.024], [9.752, 3.427, 12.926], [2.985, 2.547, 13.287], [5.326, 6.341, 17.786], [9.032, 3.249, 15.644], [4.75, 8.396, 18.979], [0.769, 8.116, 16.083], [5.152, 9.009, 14.29], [4.188, 2.749, 15.446], [0.366, 9.469, 18.236], [6.377, 2.824, 14.946]]}, "structure_after_r2SCAN": {"cell_angstrom": [10.5, 10.5, 30.0], "elements": "O O O Si O O O Si Si Si O O O O Si O O O O O O O O O O Si Si O O O Si Si O Si O O Si O O O Si Si Si O Si O O Si O O O O O O O O Si O Si O O Si Si O Si O Si Si O Si O O O Hf O O Hf O O Hf O O O Hf O O Hf Hf Hf O O Hf Hf O O O Hf Hf O O O O O O O Hf O Hf Hf Hf O O O O O O O Hf O O Hf O O Hf O Hf O O O Hf Hf O Hf O O O O O O O O Hf Hf O Sr Sr O O O O O O O O Th O Th Th Th O O O O O Th Th", "tags": "1001110110101101100000101001101011100010000010100111001000101100001101112212211111121222211122112122221221111212122211112211211111112121122221211111111111111111111111", "positions_angstrom": [[6.751, 9.715, 12.358], [8.244, 7.063, 5.298], [1.873, 1.411, 7.117], [2.059, 4.484, 10.696], [9.282, 6.314, 16.176], [2.214, 6.047, 10.262], [1.326, 9.439, 7.386], [7.084, 6.496, 10.843], [10.268, 2.887, 9.667], [7.905, 9.722, 8.593], [6.924, 6.876, 13.889], [9.821, 8.393, 6.576], [7.476, 2.9, 12.597], [1.487, 4.213, 12.151], [4.308, 3.884, 6.506], [4.487, 9.773, 11.03], [5.857, 3.07, 10.314], [9.495, 9.501, 8.923], [7.973, 9.884, 5.383], [5.726, 4.216, 5.783], [7.394, 2.097, 5.65], [3.8, 10.243, 7.611], [9.224, 9.075, 16.366], [7.485, 3.846, 7.7], [7.475, 6.052, 9.348], [7.238, 3.66, 6.087], [0.405, 1.994, 6.866], [1.226, 3.582, 9.648], [6.561, 5.205, 11.616], [1.698, 5.361, 7.853], [5.818, 7.446, 14.917], [2.68, 9.256, 8.234], [3.572, 3.905, 10.663], [2.878, 10.008, 11.269], [10.021, 1.99, 10.968], [7.784, 0.582, 7.712], [1.443, 4.853, 6.322], [3.001, 4.612, 5.812], [5.098, 3.565, 12.988], [8.394, 4.509, 5.308], [8.338, 4.94, 8.557], [3.43, 1.327, 7.507], [1.965, 6.646, 8.792], [0.536, 7.417, 8.849], [5.988, 9.236, 11.003], [4.382, 4.26, 8.11], [9.202, 4.146, 9.678], [0.031, 8.687, 7.979], [7.431, 8.528, 7.555], [2.28, 9.688, 9.756], [2.11, 9.107, 12.353], [4.862, 0.85, 13.448], [0.649, 3.451, 6.23], [0.347, 5.81, 5.519], [6.968, 9.847, 9.862], [4.195, 2.248, 6.419], [9.213, 5.822, 5.834], [9.158, 5.789, 7.461], [6.24, 3.639, 11.833], [9.852, 1.128, 5.986], [5.06, 3.869, 18.399], [8.435, 6.751, 13.3], [8.248, 0.815, 6.159], [3.086, 7.684, 8.174], [8.273, 8.459, 6.139], [10.147, 2.132, 8.262], [9.821, 7.738, 15.635], [4.468, 3.29, 9.465], [3.798, 1.894, 8.979], [5.941, 10.21, 13.689], [2.531, 1.046, 11.669], [5.942, 7.636, 10.793], [9.318, 0.612, 22.351], [5.394, 9.448, 23.051], [10.272, 7.201, 18.899], [4.121, 2.306, 24.249], [5.594, 5.769, 22.739], [6.824, 4.607, 16.189], [9.681, 7.505, 21.891], [3.277, 1.232, 16.522], [10.404, 4.029, 18.317], [8.256, 9.112, 18.877], [10.08, 9.764, 20.37], [3.014, 7.332, 23.995], [4.866, 5.745, 20.428], [1.226, 3.982, 22.556], [5.488, 2.236, 22.709], [7.948, 0.569, 23.887], [0.556, 5.978, 22.539], [6.939, 1.761, 17.01], [1.792, 2.618, 16.793], [7.959, -0.119, 20.451], [2.774, 3.985, 23.858], [3.575, 9.286, 24.444], [9.094, 3.37, 22.13], [7.424, 6.286, 21.688], [0.156, 2.18, 22.816], [4.06, 9.986, 18.795], [6.193, 7.717, 23.54], [7.042, 5.556, 24.236], [3.98, 3.889, 22.213], [6.508, 3.954, 22.332], [4.851, -0.048, 16.898], [8.908, 9.09, 23.849], [1.32, 7.927, 23.086], [8.681, 4.595, 16.93], [2.522, 9.786, 17.374], [3.465, 7.318, 20.259], [4.061, 3.931, 20.179], [8.169, 7.191, 23.41], [5.235, 2.37, 20.563], [9.317, 2.239, 24.368], [6.138, 0.222, 19.194], [1.643, 2.315, 24.421], [1.744, 5.74, 24.3], [1.298, 0.323, 22.88], [2.659, 9.138, 20.001], [8.396, 7.246, 20.132], [7.954, 1.866, 20.13], [7.849, 3.834, 18.663], [10.405, 9.419, 22.287], [4.048, 7.359, 22.337], [10.528, 0.94, 17.596], [6.429, 2.362, 18.872], [6.332, 10.126, 24.626], [9.231, 3.489, 20.141], [7.359, 8.754, 21.355], [9.927, 1.153, 13.849], [3.154, 1.424, 18.707], [1.018, 5.633, 19.191], [0.293, 1.729, 15.578], [8.339, 7.136, 11.693], [8.08, 3.882, 23.734], [9.022, 5.287, 13.44], [6.611, 0.508, 22.322], [1.865, 6.279, 20.94], [0.245, 2.188, 20.468], [6.842, 2.321, 24.217], [9.472, 5.615, 23.746], [3.998, 0.51, 22.373], [4.199, 5.597, 24.258], [1.298, 2.302, 18.716], [2.873, 0.705, 24.019], [6.56, 7.829, 16.313], [10.249, 10.078, 12.098], [2.732, 8.626, 14.76], [2.798, 6.397, 18.542], [2.19, 3.897, 19.56], [7.0, 0.276, 14.77], [1.118, 3.09, 14.342], [9.433, 7.857, 14.007], [7.41, 6.374, 18.646], [4.568, 6.589, 15.426], [9.973, 5.323, 20.629], [7.12, 9.917, 17.031], [2.113, 0.687, 14.983], [9.852, 3.31, 12.942], [3.085, 2.455, 13.293], [5.439, 6.093, 17.704], [9.149, 3.132, 15.622], [4.885, 8.121, 18.898], [0.872, 7.91, 16.003], [5.212, 8.835, 14.248], [4.299, 2.552, 15.422], [0.441, 9.215, 18.162], [6.486, 2.68, 14.949]]}, "run_times": ["melt and quench of 2 cells with the learned potential PET-MAD, 64 runs (166 atoms): 2,112 to 5,669 s each on 4 vCPUs (AMD EPYC, Intel Xeon).", "r²SCAN relaxation, 128 runs (166 atoms): 172 to 1,540 s each on 16 vCPUs (AMD EPYC, Intel Xeon).", "HSE06 single point, 4 runs (166 atoms): 456 to 964 s each on 16 vCPUs (AMD EPYC, Intel Xeon)."]}